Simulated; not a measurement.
{"formula": "Nb13W3", "space_group": "Amm2", "property": "optical response and colour of a metal", "method": {"name": "r²SCAN", "program": "dft", "known_error": "In our tests on 21 metals, its reflectance near 633 nm missed the measured one by 4 percentage points in the median, but by 19 to 28 in copper, TiN and AuAl₂, and in an earlier test by 38 in VN."}, "notes": ["The spectrum is that of independent particles, without local fields or spin–orbit coupling. The free electrons' damping isn't calculated, but taken as 0.1 eV. The transitions between bands are smeared by 0.1 eV, and their lifetimes, which would smooth peaks and dips, are left out.", "A reflectance is a flat surface's at normal incidence, and the colour is that of its mirror reflection in daylight. They and ε are means over polarisations. The film is free-standing and has that mean ε, and the sunlight is AM1.5G. The sphere is far smaller than the wavelength, and a value for a range is a mean over photon energy.", "The lowest plasmon is taken as the first energy at which ε₁ rises through zero with an ε₂ under 2, or under 5 if that zero is sharp. The strongest peak of energy loss can lie far higher. Over 8 eV ε₁ often grazes zero, so the plasmon can be many eV wide, and another zero could have counted. Its energy hasn't been tested against measurement."], "structure": {"cell": {"a": 6.532, "b": 9.276, "c": 9.266}, "sites": [["Nb", "2a", 0, 0, 0], ["Nb", "2a", 0, 0, 0.4921], ["Nb", "2b", 0.5, 0, 0.0007], ["Nb", "4c", 0.2521, 0, 0.744], ["Nb", "4d", 0, 0.2458, 0.2462], ["Nb", "4e", 0.5, 0.2463, 0.2461], ["Nb", "8f", 0.2522, 0.2478, 0.4961], ["W", "2b", 0.5, 0, 0.4911], ["W", "4c", 0.2525, 0, 0.2485]], "relaxed_in": "r²SCAN", "starting_structure": "a calculated one from the Alexandria database"}, "values": {"unscreened_plasma_energy_of_free_electrons_eV": 7.49, "least_unscreened_plasma_energy_over_polarisations_eV": 7.41, "polarisation_of_plasmon_and_onset": "none, as they are those of the mean ε", "lowest_plasmon_eV": 10.47, "interband_onset_eV": null, "reflectance_percent": {"450 nm": 57, "550 nm": 56, "633 nm": 58, "650 nm": 58}, "permittivity_at_633_nm": {"ε1": -2.5, "ε2": 23}, "interband_ε2": {"0.5 eV": 54, "0.75 eV": 18, "1 eV": 12, "1.25 eV": 13, "1.5 eV": 17, "2 eV": 22, "3 eV": 20, "5 eV": 25}, "plasmonic_quality_−ε1/ε2_at_633_nm": 0.11, "colour_CIELAB": {"L*": 80, "a*": 2, "b*": 0, "C*": 2}, "sunlight_absorbed_by_an_opaque_piece_percent": 32, "daylight_through_a_10_nm_film_percent": 20, "width_of_hyperbolic_range_eV": 0.0, "absorption_of_a_small_sphere_in_water_um2_per_um3": {"400 to 700 nm": 12, "700 to 1350 nm": 4.7}, "mean_interband_ε2_from_800_to_2500_nm": 18}, "ground_state": {"method": "r²SCAN", "program": "dft", "energy_above_hull_meV_per_atom": 11, "magnetic_order": "none"}, "notes_on_the_results": {"notes": ["The free electrons' plasma energy is 7.49 eV (7.6 along a, 7.4 along b and 7.5 along c). The mean ε₁ first rises through zero at 3.76 eV, but with an ε₂ of 14 that is too damped to count as a plasmon. The lowest zero that is sharp, or has little loss, is the plasmon at 10.47 eV.", "Up to 8 eV, the mean ε₂ of the transitions between bands has local peaks of 22 at 2.7 eV and 26 at 4.8 eV. It is already over 1 at 0.3 eV, the lowest energy that is looked at, so no onset is given. A clear window, in which it stays under 1 just above the plasmon, is looked for only where the plasmon lies under 5 eV.", "Between 0.5 and 5 eV, a small sphere of it in water absorbs with its most prominent peak at 3.79 eV, where its cross-section for each volume is 27 μm² per μm³ and ε is 0.22 + 14i for the polarisation that absorbs most. The sphere's plasmon needs ε₁ near −3.5 and a small ε₂."]}, "run_times": {"this_property": ["r²SCAN single point with independent-particle optics (16 atoms, 240 k-points, 120-point k-mesh for the optics, 275 bands, k·p interpolation between the k-points): 95 s on 16 vCPUs (AMD EPYC)."]}}